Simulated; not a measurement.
{"material": "amorphous Al₇₉B₂₁ oxide", "family": "silicate glasses and oxynitrides", "design": {"base": "Al", "second": "B", "second_percent": 21, "third": null, "third_percent": 0, "fourth": null, "fourth_percent": 0, "nitrogen": 0}, "nominal_atomic_percent": {"Al": 31.6, "B": 8.4, "O": 60.0}, "method": "One cell of this glass, which learned potentials quenched from the melt and DFT then relaxed. One cell's values scatter about the glass's. Springs kept the hot anions from pairing. So fast a quench leaves more disorder than a real glass has, and the composition may really crystallise or unmix. VASP then calculated the cells in r²SCAN+rVV10 at one k-point, without spin. A learned potential proposes how the ions follow a strain or a field, and directions in which it slides are pinned. That can leave one cell's modulus a fifth too high. The moduli are Voigt's averages, an upper bound. Neighbours are counted within 1.32 times the cation's usual distance to its three nearest anions, and their means are over the cations. The mean bond length averages each kind of bond's median. The formation energy is from the elements' crystals and molecules, with no correction. The electrons' responses are plain r²SCAN's. The spectrum is of independent electrons on a finer mesh, with the empty bands raised by HSE06's shift. Tauc's line is fitted where α is 30,000 to 200,000 per cm, and no gap is given where it ends well below the cells' lowest transitions. The index is at 633 nm, from ε∞ in a finite field, with that spectrum's dispersion.", "check_against_measurements": {"summary": "Against measurements on dense films and bulk glasses of oxides and oxynitrides, this method's mean error, and its root-mean-square error in a change, were: density 1% low and 5% (45 cases); Young's modulus 18% low and 21% (29 cases); index 1% high and 3% (34 cases); dielectric constant κ 3% low and 37% (76 cases); Tauc gap 13% low and 23% (31 cases, and 1 with no value). Over amorphous materials of all sorts, they were 1% high and 2% for 50 bond lengths, and 1% high and 13% for 53 coordination numbers. No formation energy or thermal conductivity was compared.", "properties": {"density": {"bar": "met", "least_change_taken_as_resolved": "12%"}, "Young's modulus": {"bar": "missed, with an error in a change of 21% (23% among films), against a bar of 11% and 64% for predicting no change", "least_change_taken_as_resolved": "26%"}, "refractive index": {"bar": "missed, with an error in a change of 4.1% among films, against a bar of 3.5% and 19% for predicting no change", "least_change_taken_as_resolved": "7%"}, "dielectric constant κ": {"bar": "missed, with an error in a change of 37% (45% among films), against a bar of 15% and 90% for predicting no change", "least_change_taken_as_resolved": "57%"}, "Tauc gap": {"bar": "missed, with an error in a change of 23%, against a bar of 9% and 39% for predicting no change", "least_change_taken_as_resolved": "26%"}, "mean bond length": {"bar": "missed, with an error in a change of 2.7% among films, against a bar of 2% and 22% for predicting no change", "least_change_taken_as_resolved": "4%"}, "mean coordination number": {"bar": "missed, with an error in a change of 13% (15% among films), against a bar of 10% and 69% for predicting no change", "least_change_taken_as_resolved": "17%"}}}, "atoms_in_the_cell": {"Al": 32, "B": 8, "O": 60}, "density_g_per_cm3": 2.941, "youngs_modulus_gpa": 139.155, "mean_coordination": 4.325, "mean_bond_length_angstrom": 1.748, "formation_energy_ev_per_atom": -3.086, "static_dielectric_constant": 7.433, "refractive_index": 1.639, "tauc_gap_ev": 6.01, "bulk_modulus_gpa": 94.989, "shear_modulus_gpa": 55.403, "electronic_dielectric_constant": 2.65, "hse06_gap_between_levels_at_gamma_ev": 5.475, "failures": [], "structure_from_the_learned_potential": {"cubic_cell_side_angstrom": 10.251, "positions_angstrom": {"Al": [[5.208, 5.799, 2.913], [3.036, 2.412, 6.597], [7.79, 1.133, 5.343], [5.954, 7.646, 8.022], [3.311, 2.067, 3.987], [9.509, 1.245, 8.574], [6.723, 10.241, 9.588], [8.017, 6.162, 6.169], [0.301, 4.27, 7.352], [2.591, 8.249, 10.167], [4.512, 2.275, 9.004], [1.78, 8.191, 4.159], [8.958, 8.665, 9.79], [5.703, 8.106, 0.826], [7.6, 5.892, 9.406], [7.8, 7.096, 3.015], [1.219, 9.809, 8.367], [4.24, 9.692, 7.431], [5.065, 4.562, 5.333], [3.724, 0.476, 1.254], [0.726, 0.391, 0.989], [6.01, 0.392, 2.757], [3.658, 6.949, 5.731], [0.556, 0.688, 5.397], [4.492, 5.676, 10.134], [10.021, 2.603, 3.288], [6.871, 3.028, 3.107], [4.378, 3.328, 1.304], [9.023, 8.553, 4.911], [6.902, 3.098, 0.006], [7.715, 3.688, 6.949], [0.305, 6.442, 9.268]], "B": [[3.65, 4.806, 7.784], [4.624, 9.339, 4.667], [9.083, 3.569, 9.12], [0.708, 6.854, 6.419], [8.387, 4.733, 1.919], [1.558, 6.396, 1.707], [1.881, 4.092, 2.74], [8.613, 9.607, 2.049]], "O": [[3.68, 1.136, 7.799], [1.814, 7.083, 5.624], [5.19, 3.88, 9.948], [4.591, 7.807, 6.943], [8.401, 10.189, 8.93], [6.063, 4.436, 3.675], [2.301, 9.703, 0.984], [9.75, 7.315, 6.047], [0.713, 0.817, 9.546], [5.603, 9.244, 3.744], [0.855, 6.093, 7.555], [3.312, 5.536, 8.868], [6.024, 2.569, 1.653], [6.24, 7.046, 2.195], [5.276, 9.892, 1.054], [9.487, 1.715, 4.726], [0.592, 1.494, 2.256], [2.799, 9.046, 8.543], [7.735, 7.118, 4.739], [8.965, 6.85, 9.926], [4.396, 6.049, 4.399], [0.509, 9.323, 4.576], [8.545, 3.484, 2.634], [8.211, 9.789, 5.711], [8.86, 5.849, 2.459], [0.359, 0.437, 7.133], [1.638, 3.391, 6.853], [4.065, 7.502, 0.456], [10.103, 4.597, 9.202], [3.471, 8.485, 4.541], [7.513, 6.916, 7.708], [9.629, 9.465, 1.087], [3.037, 3.293, 2.668], [0.331, 8.393, 8.96], [1.709, 5.051, 1.775], [4.148, 0.987, 2.886], [4.374, 5.128, 1.567], [9.434, 2.851, 7.864], [1.47, 6.881, 0.367], [6.582, 4.893, 6.226], [5.944, 6.566, 9.552], [6.169, 1.649, 9.39], [4.011, 3.481, 7.811], [8.649, 8.637, 3.047], [8.717, 2.554, 10.036], [7.235, 8.664, 0.15], [4.153, 3.005, 5.217], [3.637, 1.967, 0.331], [9.082, 4.75, 6.39], [2.186, 1.365, 5.152], [7.668, 0.279, 1.972], [7.216, 2.124, 6.596], [4.634, 10.132, 5.752], [7.573, 4.715, 0.818], [0.958, 3.817, 3.659], [1.574, 7.27, 2.72], [7.673, 4.223, 8.717], [6.729, 1.558, 3.982], [5.667, 9.343, 8.485], [3.831, 5.349, 6.55]]}}, "structure_relaxed_by_dft": {"cubic_cell_side_angstrom": 10.255, "positions_angstrom": {"Al": [[5.199, 5.806, 2.912], [3.054, 2.413, 6.606], [7.784, 1.128, 5.353], [5.949, 7.64, 8.025], [3.315, 2.069, 3.991], [9.51, 1.254, 8.598], [6.727, 10.24, 9.585], [8.026, 6.169, 6.168], [0.31, 4.271, 7.356], [2.601, 8.252, 10.169], [4.521, 2.278, 9.007], [1.779, 8.201, 4.153], [8.959, 8.664, 9.789], [5.705, 8.117, 0.839], [7.598, 5.89, 9.41], [7.806, 7.097, 3.011], [1.216, 9.81, 8.369], [4.247, 9.692, 7.43], [5.068, 4.57, 5.333], [3.729, 0.481, 1.256], [0.731, 0.387, 0.998], [6.015, 0.395, 2.758], [3.652, 6.954, 5.732], [0.563, 0.693, 5.405], [4.493, 5.682, 10.139], [10.013, 2.598, 3.296], [6.87, 3.029, 3.114], [4.374, 3.333, 1.307], [9.017, 8.558, 4.91], [6.902, 3.098, 0.009], [7.727, 3.688, 6.948], [0.309, 6.449, 9.27]], "B": [[3.653, 4.804, 7.787], [4.631, 9.341, 4.663], [9.085, 3.572, 9.124], [0.703, 6.865, 6.421], [8.396, 4.733, 1.914], [1.554, 6.401, 1.704], [1.87, 4.092, 2.737], [8.617, 9.616, 2.05]], "O": [[3.69, 1.135, 7.806], [1.813, 7.103, 5.629], [5.198, 3.884, 9.955], [4.587, 7.813, 6.944], [8.404, 10.193, 8.932], [6.058, 4.442, 3.67], [2.308, 9.709, 0.981], [9.744, 7.324, 6.047], [0.714, 0.811, 9.556], [5.608, 9.242, 3.733], [0.849, 6.101, 7.558], [3.306, 5.524, 8.881], [6.024, 2.577, 1.658], [6.245, 7.041, 2.191], [5.281, 9.902, 1.05], [9.485, 1.711, 4.74], [0.588, 1.487, 2.27], [2.801, 9.049, 8.544], [7.738, 7.111, 4.733], [8.966, 6.847, 9.919], [4.392, 6.054, 4.4], [0.505, 9.333, 4.584], [8.543, 3.481, 2.637], [8.179, 9.78, 5.706], [8.87, 5.853, 2.451], [0.361, 0.436, 7.136], [1.665, 3.406, 6.875], [4.072, 7.506, 0.463], [10.11, 4.602, 9.204], [3.467, 8.494, 4.536], [7.508, 6.906, 7.71], [9.633, 9.47, 1.08], [3.034, 3.293, 2.672], [0.326, 8.396, 8.957], [1.694, 5.052, 1.77], [4.156, 0.992, 2.889], [4.363, 5.133, 1.567], [9.445, 2.851, 7.864], [1.474, 6.889, 0.362], [6.594, 4.888, 6.217], [5.943, 6.561, 9.549], [6.175, 1.648, 9.398], [4.039, 3.481, 7.809], [8.655, 8.64, 3.046], [8.72, 2.544, 10.039], [7.24, 8.664, 0.156], [4.158, 3.012, 5.216], [3.642, 1.97, 0.331], [9.092, 4.756, 6.394], [2.189, 1.376, 5.162], [7.668, 0.285, 1.974], [7.217, 2.124, 6.605], [4.642, 10.131, 5.754], [7.579, 4.712, 0.809], [0.941, 3.818, 3.658], [1.576, 7.272, 2.722], [7.678, 4.218, 8.718], [6.733, 1.557, 3.986], [5.662, 9.337, 8.496], [3.84, 5.358, 6.554]]}}, "run_times": ["melt and quench on the learned potential PET-MAD-S 1.6, 6 runs (100 atoms): 6,317 to 7,659 s each on 4 vCPUs (AMD EPYC).", "r²SCAN+rVV10 relaxation in VASP, 6 runs (100 atoms): 171 to 390 s each on 16 vCPUs (AMD EPYC, Intel Xeon).", "r²SCAN response to a field in VASP, 4 runs (100 atoms): 382 to 1,039 s each on 16 vCPUs (AMD EPYC, Intel Xeon).", "r²SCAN+rVV10 force constants in VASP, 4 runs (100 atoms): 320 to 530 s each on 16 vCPUs (AMD EPYC, Intel Xeon).", "r²SCAN+rVV10 elastic constants in VASP, 6 runs (100 atoms): 412 to 777 s each on 16 vCPUs (AMD EPYC, Intel Xeon).", "HSE06 levels in VASP, 4 runs (100 atoms): 84 to 112 s each on 16 vCPUs (AMD EPYC, Intel Xeon).", "r²SCAN optical spectrum in VASP, 4 runs (100 atoms): 263 to 402 s each on 16 vCPUs (AMD EPYC, Intel Xeon)."]}